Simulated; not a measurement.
{"material": "Al0.75Sc0.25N with Hf on 2.08% of the cation sites and C on 2.08% of the anion sites, stress-free", "series": ["Wurtzites with 1 Hf on cation sites and 1 C on anion sites, in a cell of 48 formula units, stress-free: the host changes", "Al0.75Sc0.25N with 1 X on cation sites and 1 C on anion sites, in a cell of 48 formula units, stress-free: the element X changes", "Al0.75Sc0.25N with n Hf on cation sites and n C on anion sites, in a cell of 48 formula units, stress-free: the number n changes"], "method": "Plane-wave PAW DFT in our DFT code, with static nuclei, in a neutral periodic cell of 48 formula units, Al35Sc12HfCN47. Structures were searched with the learned potential PET-MAD, which also proposed the steps, and relaxed on r²SCAN+rVV10's forces at the k-point (¼, ¼, ¼). Values in r²SCAN, PBEsol and LDA are each relaxed again in that functional, on its own lattice, and HSE06's are single points on the r²SCAN+rVV10 structures. Energies, gaps and charges are taken on four k-points that include Γ, after a search for lower electronic states, which also tries spin in the main method, and in the others if the gap is narrow. A gap is between the last filled and the first empty level there, a defect's included. The smooth cutoff is centred at 570 eV, or 510 eV in HSE06. The cell's size and c/a are free, and it keeps its hexagonal shape. The cations are in one fixed quasi-random arrangement. Coordinations are Hoppe's effective ones, with their weighted bond lengths. The dopants' and vacancies' sites aren't searched again in the reversed state, so it can differ in energy. Uniform reversal is a climbing elastic band on which the columns of atoms along c are held in step. The atoms are otherwise free. A barrier is its top over the starting state. That top wasn't tested for a second unstable direction, so a lower way may lie beside it. The polarisation is half the charge that a reversal moves along c, by Berry phases. Those phases, and the images' and the reversed state's energies, are at (¼, ¼, ¼). The steepest slope is the field along c at which the band's own path would run downhill throughout. Nothing is relaxed in a field, so it only estimates the intrinsic coercive field. Real films switch by nuclei and moving walls, at lower fields. The free path holds no atoms, and its barrier depends on the cell's size. It was searched with PET-MAD, on which its way between the saddles rests. The other methods have only the saddle that is highest in the main one.", "known_errors": ["The checks against measurements give mean differences, for r²SCAN+rVV10 unless another method is named. Our marks were set beforehand. A value's is in brackets, and changes between compositions or stresses have to be within 50% of their size, with 80% going the right way.", "The polarisation, against the remanent one of AlScN, AlBN, AlYN, AlGdN, GaScN and ZnMgO films: 7% off on 15 values (mark 10%); the changes are 37% off; 6 of 6 go the right way. This met our marks.", "The steepest slope of a uniform reversal's energy against its polarisation, in stress-free cells, against alloy films' coercive fields: 4.0 times as large on 9 values (mark 50%). This missed our marks. In clamped AlScN it's 6 times. Films switch by nuclei and moving walls.", "That slope's relative changes, against those of coercive fields: the changes are 39% off; 12 of 14 go the right way. This met our marks.", "Barriers have no measured values. Other dopants weren't checked, nor the effects of vacancies.", "VASP's r²SCAN+rVV10 differs by 1% on 6 barriers (of 228 meV per formula unit on average).", "In undoped crystals, on 24 barriers (of 409 meV per formula unit on average), the differences from the RPA are 3% for r²SCAN+rVV10, 4% for r²SCAN, 8% for PBEsol, 4% for LDA and 2% for HSE06.", "The free path is searched twice, the second time harder, and the lower sound one is kept. ", "Our DFT code warns that the Berry phases' mesh is coarse, but 2×2×4 k-points changed 7 polarisations by 0.2% at most.", "Another quasi-random arrangement of the dopants changed 12 uniform barriers by 4% on average, and 19 meV per formula unit at most."], "starting_state": {"r²SCAN+rVV10": {"a_A": 3.237, "c_A": 4.991, "c_over_a": 1.542, "mean_u": 0.3932, "least_and_most_buckling_of_a_column_A": [0.33, 0.62], "volume_per_cation_site_A3": 22.65, "by_element": {"Al": {"coordination": 4.0, "bond_A": 1.906, "bader_charge_e": 2.49}, "Sc": {"coordination": 4.0, "bond_A": 2.076, "bader_charge_e": 1.89}, "Hf": {"coordination": 4.0, "bond_A": 2.051, "bader_charge_e": 2.2}, "N": {"coordination": 3.8, "bond_A": 1.936, "bader_charge_e": -2.33}, "C": {"coordination": 3.9, "bond_A": 1.984, "bader_charge_e": -2.75}}}, "gap_eV": {"r²SCAN+rVV10": 3.13, "HSE06": 3.92}}, "uniform_reversal": {"by the layered hexagonal structure": {"motion": "Each buckled layer flattens, and buckles the other way.", "barrier_meV_per_formula_unit": {"r²SCAN+rVV10": 109.9, "r²SCAN": 119.1, "PBEsol": 77.9, "LDA": 72.8, "HSE06": 107.4}, "polarisation_uC_per_cm2": {"r²SCAN+rVV10": 113.9, "r²SCAN": 114.4, "PBEsol": 112.3, "LDA": 113.1}, "steepest_slope_as_a_field_there_and_back_MV_per_cm": {"r²SCAN+rVV10": [15.3, 15.8], "r²SCAN": [16.4, 16.9], "PBEsol": [11.6, 12.2], "LDA": [11.2, 11.8]}, "reversed_state's_energy_meV_per_formula_unit": {"r²SCAN+rVV10": 2.5, "r²SCAN": 2.5, "PBEsol": 1.5, "LDA": 1.9}, "r²SCAN+rVV10": {"anions'_mean_travel_against_the_cations_A": 1.065, "effective_charge_of_an_anion_over_that_travel_e": -3.02, "images": {"charge_switched_uC_per_cm2": [0.0, 7.8, 18.6, 34.2, 55.8, 84.6, 118.0, 146.8, 174.6, 195.4, 210.0, 220.1, 227.9], "energy_meV_per_formula_unit": [0.0, 7.6, 29.3, 61.7, 92.4, 104.3, 103.8, 109.4, 95.5, 62.9, 31.0, 10.2, 2.5], "largest_force_left_eV_per_A": 0.03}}, "top": {"r²SCAN+rVV10": {"a_A": 3.381, "c_A": 4.367, "c_over_a": 1.292, "mean_u": 0.5283, "least_and_most_buckling_of_a_column_A": [-0.15, -0.08], "volume_per_cation_site_A3": 21.62, "by_element": {"Al": {"coordination": 4.2, "bond_A": 1.95, "bader_charge_e": 2.51}, "Sc": {"coordination": 4.7, "bond_A": 2.102, "bader_charge_e": 1.88}, "Hf": {"coordination": 4.8, "bond_A": 2.092, "bader_charge_e": 2.3}, "N": {"coordination": 4.2, "bond_A": 1.982, "bader_charge_e": -2.34}, "C": {"coordination": 4.8, "bond_A": 2.011, "bader_charge_e": -2.93}}}, "gap_eV": {"r²SCAN+rVV10": 2.11, "HSE06": 2.93}}}}, "lowest_free_path_found": {"search": "PET-MAD relaxed 10 paths, towards 1 reversed state. The one that was kept, by its r²SCAN+rVV10 top, began as the route by the layered hexagonal structure, taken by single columns. It has 21 high summits in PET-MAD, of which r²SCAN+rVV10 refined 1.", "barrier_meV_per_formula_unit": {"r²SCAN+rVV10": 68.9, "r²SCAN": 67.0, "PBEsol": 64.6, "LDA": 66.5, "HSE06": 65.0}, "r²SCAN+rVV10": {"barrier_eV_per_cell": 3.31, "barrier_over_the_lowest_uniform_one": 0.63, "columns_at_the_top": {"under a fifth of the way": 10, "on their way": 1, "over four fifths of the way": 13}}, "top": {"r²SCAN+rVV10": {"a_A": 3.262, "c_A": 4.964, "c_over_a": 1.522, "mean_u": 0.5107, "least_and_most_buckling_of_a_column_A": [-0.61, 0.59], "volume_per_cation_site_A3": 22.87, "by_element": {"Al": {"coordination": 3.9, "bond_A": 1.901, "bader_charge_e": 2.49}, "Sc": {"coordination": 4.0, "bond_A": 2.077, "bader_charge_e": 1.89}, "Hf": {"coordination": 4.4, "bond_A": 2.1, "bader_charge_e": 2.33}, "N": {"coordination": 3.8, "bond_A": 1.932, "bader_charge_e": -2.33}, "C": {"coordination": 4.4, "bond_A": 2.018, "bader_charge_e": -2.98}}}, "gap_eV": {"r²SCAN+rVV10": 2.98, "HSE06": 3.8}}}, "changes": {"from": "AlN with Sc on 25% of the cation sites, stress-free", "the barrier to uniform reversal by the layered hexagonal structure, in meV per formula unit": {"r²SCAN+rVV10": -7.5, "r²SCAN": -7.7, "PBEsol": -7.5, "LDA": -7.0, "HSE06": -7.9, "methods_agree_on_the_sign": "yes"}, "the barrier on the lowest free path found, in meV per formula unit": {"r²SCAN+rVV10": -6.3, "r²SCAN": -6.2, "PBEsol": -6.8, "LDA": -6.9, "HSE06": -7.3, "methods_agree_on_the_sign": "yes"}, "the polarisation that reverses by the layered hexagonal structure, in μC/cm²": {"r²SCAN+rVV10": -3.0, "r²SCAN": -2.9, "PBEsol": -3.3, "LDA": -3.5, "methods_agree_on_the_sign": "yes"}}, "r²SCAN+rVV10_structure_at_the_top_by_the_layered_hexagonal_structure": {"cell_A": [[10.143, 0.0, 0.0], [0.0, 11.712, 0.0], [0.0, 0.0, 8.734]], "fractional_positions": {"Al": "0.9963 0.0048 0.9634; 0.1566 0.2509 0.9675; 0.9976 0.1637 0.2170; 0.1655 0.4084 0.2090; 0.9958 0.0019 0.4670; 0.1580 0.2489 0.4627; 0.9961 0.1664 0.7137; 0.1552 0.4131 0.7206; 0.9960 0.4959 0.9603; 0.1612 0.9256 0.2190; 0.9970 0.4933 0.4710; 0.1637 0.7553 0.4680; 0.9953 0.6641 0.7080; 0.1590 0.9198 0.7106; 0.3292 0.1716 0.2147; 0.4998 0.4155 0.2153; 0.5047 0.2500 0.4608; 0.3305 0.4964 0.9627; 0.5071 0.7466 0.9569; 0.5033 0.9195 0.2171; 0.5058 0.7536 0.4734; 0.5074 0.9166 0.7138; 0.8364 0.2493 0.9574; 0.6717 0.1631 0.2249; 0.6715 0.9987 0.4638; 0.8345 0.2458 0.4734; 0.6717 0.1629 0.7079; 0.8355 0.4158 0.7130; 0.6722 0.5044 0.9631; 0.8340 0.7504 0.9557; 0.8378 0.9216 0.2196; 0.6712 0.4999 0.4678; 0.8334 0.7548 0.4758; 0.6751 0.6696 0.7109; 0.8369 0.9184 0.7113", "Sc": "0.1583 0.7542 0.9646; 0.3314 0.9987 0.9688; 0.5074 0.2517 0.9769; 0.3354 0.0002 0.4667; 0.3289 0.1727 0.7183; 0.5081 0.4176 0.7193; 0.3377 0.6673 0.2172; 0.3256 0.4922 0.4687; 0.3326 0.6703 0.7165; 0.6746 0.9969 0.9697; 0.8316 0.4066 0.2198; 0.6663 0.6710 0.2214", "Hf": "0.9983 0.6661 0.2329", "N": "0.9984 0.0038 0.2337; 0.1605 0.2465 0.2279; 0.9992 0.1640 0.4824; 0.1499 0.4062 0.4840; 0.9977 0.0034 0.7283; 0.1488 0.2534 0.7347; 0.9952 0.1674 0.9798; 0.1621 0.4156 0.9780; 0.0091 0.4898 0.2284; 0.1661 0.7642 0.2309; 0.1542 0.9171 0.4779; 0.9968 0.4982 0.7339; 0.1533 0.7585 0.7271; 0.9856 0.6577 0.9777; 0.1524 0.9269 0.9844; 0.3348 0.0040 0.2279; 0.5026 0.2479 0.2331; 0.3310 0.1813 0.4741; 0.5120 0.4123 0.4772; 0.3330 0.9899 0.7260; 0.5147 0.2429 0.7293; 0.3215 0.1765 0.9852; 0.5040 0.4296 0.9829; 0.3299 0.4844 0.2254; 0.5008 0.7632 0.2381; 0.3341 0.6772 0.4786; 0.5142 0.9147 0.4826; 0.3196 0.4913 0.7328; 0.5154 0.7544 0.7254; 0.3434 0.6623 0.9758; 0.5027 0.9044 0.9812; 0.6690 0.9994 0.2350; 0.8353 0.2349 0.2408; 0.6672 0.1635 0.4763; 0.8323 0.4125 0.4857; 0.6722 0.0003 0.7245; 0.8323 0.2480 0.7223; 0.6829 0.1697 0.9884; 0.8322 0.4122 0.9729; 0.6580 0.4959 0.2337; 0.8341 0.7646 0.2356; 0.6692 0.6667 0.4847; 0.8346 0.9194 0.4814; 0.6828 0.5087 0.7297; 0.8345 0.7550 0.7266; 0.6714 0.6683 0.9739; 0.8482 0.9098 0.9813", "C": "0.9993 0.6623 0.4808"}}, "run_times": ["one route's r²SCAN+rVV10 relaxations and elastic bands in our DFT code, with starts and steps from PET-MAD (96 atoms): 719 s on 8 vCPUs (AMD EPYC 9755).", "a search for paths with PET-MAD, and its r²SCAN+rVV10 saddles in our DFT code, 2 runs (96 atoms): 1,705 to 5,087 s each on 16 vCPUs (Intel Xeon 6975P-C).", "r²SCAN+rVV10 single points in our DFT code, with a search for lower electronic states and Bader charges (96 atoms): 904 s on 8 vCPUs (AMD EPYC 9755).", "the phases, bands and saddle relaxed again in r²SCAN, in our DFT code, with steps from PET-MAD (96 atoms): 576 s on 8 vCPUs (AMD EPYC 9755).", "r²SCAN single points in our DFT code, with a search for lower electronic states (96 atoms): 383 s on 8 vCPUs (AMD EPYC 9755).", "the phases, bands and saddle relaxed again in PBEsol, in our DFT code, with steps from PET-MAD (96 atoms): 399 s on 8 vCPUs (AMD EPYC 9755).", "PBEsol single points in our DFT code, with a search for lower electronic states (96 atoms): 75 s on 8 vCPUs (AMD EPYC 9755).", "the phases, bands and saddle relaxed again in LDA, in our DFT code, with steps from PET-MAD (96 atoms): 425 s on 8 vCPUs (AMD EPYC 9755).", "LDA single points in our DFT code, with a search for lower electronic states (96 atoms): 66 s on 8 vCPUs (AMD EPYC 9755).", "HSE06 single points in our DFT code, with a search for lower electronic states (96 atoms): 38 s on one H100.", "r²SCAN+rVV10 single points in our DFT code, with a search for lower electronic states and Berry phases (96 atoms): 465 s on 8 vCPUs (AMD EPYC 9755).", "r²SCAN single points in our DFT code, with a search for lower electronic states and Berry phases (96 atoms): 519 s on 8 vCPUs (AMD EPYC 9755).", "PBEsol single points in our DFT code, with a search for lower electronic states and Berry phases (96 atoms): 149 s on 8 vCPUs (AMD EPYC 9755).", "LDA single points in our DFT code, with a search for lower electronic states and Berry phases (96 atoms): 122 s on 8 vCPUs (AMD EPYC 9755)."]}